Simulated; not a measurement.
{"formula": "Ni3Cu", "space_group": "Pmmn", "property": "electric field gradients and quadrupole couplings", "method": {"name": "r²SCAN", "program": "our DFT code", "known_error": "In our tests on 74 crystals, none a known magnet or with a U, 83 quadrupole couplings lay typically 10% from the measured ones, but small ones can be far off, and in four salts with nearly degenerate d orbitals Fe's Mössbauer splittings were mostly 1.6 to 3 times too large."}, "notes": ["The gradients are for atoms at rest. Vzz is the tensor's principal value of largest size. A coupling is the size of eQVzz/h, for the isotope's tabulated quadrupole moment Q (Stone, IAEA, INDC(NDS)-0833, 2021). A site's number counts its element's sites in the structure's order.", "The gradients are those of the magnetic state, whose order, uneven filling of the orbitals or slight distortion can give a site a gradient or an asymmetry that the structure's symmetry forbids. Where it makes a site's atoms differ, the largest is given. An NQR line leaves out the hyperfine field of that order, which would split it.", "The remaining notes are on the crystal's structure and ground state.", "r²SCAN can give a metal moments that are too large, or that the real one lacks, and can choose the wrong order."], "caution": "Some of these results are doubtful; see the notes after them.", "structure": {"origin_choice": 2, "cell": {"a": 4.079, "b": 4.94, "c": 4.262}, "sites": [["Ni", "2a", 0.25, 0.25, 0.1682], ["Ni", "4e", 0.25, 0.0006, 0.6669], ["Cu", "2b", 0.25, 0.75, 0.1679]], "relaxed_in": "r²SCAN", "starting_structure": "a calculated one from the Alexandria database"}, "values": {"sites": {"Ni1": {"Vzz_1e21_V_per_m2": 1.75, "asymmetry": 0.29, "isotope": "61Ni", "quadrupole_coupling_size_MHz": 6.86, "highest_NQR_line_MHz": 3.47}, "Ni2": {"Vzz_1e21_V_per_m2": -0.72, "asymmetry": 0.71, "isotope": "61Ni", "quadrupole_coupling_size_MHz": 2.83, "highest_NQR_line_MHz": 1.53}, "Cu": {"Vzz_1e21_V_per_m2": 0.64, "asymmetry": 0.77, "Vzz_axis": "along c", "isotope": "63Cu", "quadrupole_coupling_size_MHz": 3.38, "highest_NQR_line_MHz": 1.85}}}, "ground_state": {"method": "r²SCAN", "program": "our DFT code", "energy_above_hull_meV_per_atom": 67, "magnetic_order": "ferromagnetic"}, "notes_on_the_results": {"notes": ["By Löwdin's projections, Cu's d orbitals hold 9.75 electrons, and dxy + dx²−y² − (dxz + dyz)/2 − dz² is +0.01, with z along the axis of Vzz. These counts move charge from anions to cations, so they compare only between sites with like neighbours, and to about 0.03 electron. A positive imbalance makes Vzz more positive, but uneven p orbitals, which aren't counted, often outweigh it.", "The gradient at Ni1 and Ni2 is less sure than the known error says. In our repeats of gradients over 0.3 × 10²¹ V/m² that passed our other checks, our DFT code's and VASP's sizes differed by over a quarter at 17 of 48 sites of Ni and 12 of 44 of Ir, against 4% of all others.", "At Ni1 and Ni2, a coarser mesh of k-points may change the gradient by up to a quarter, or by 0.04 × 10²¹ V/m² where it is small.", "The remaining notes are on the crystal's structure and ground state.", "Another structure of this formula, one from Alexandria in space group R-3m, lies 41 meV per atom below the crystal."]}, "run_times": {"this_property": ["Our DFT code, r²SCAN single point with electric field gradients, 2 runs (8 atoms, spin-polarised): 66 s (2,160 k-points) and 2.0 min (4,620 k-points) on 16 vCPUs (AMD EPYC).", "Our DFT code, r²SCAN single point (8 atoms, 1,008 k-points, spin-polarised): 41 s on 16 vCPUs (AMD EPYC).", "Together these used 61 vCPU-minutes."]}}